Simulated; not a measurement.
{"formula": "Ag6SiO4(SO4)", "space_group": "I4_1/amd", "property": "Seebeck coefficient against doping and temperature", "of": {"carriers": "electrons"}, "method": {"name": "Boltzmann equation at a constant relaxation time, on HSE06's bands with spin–orbit coupling, as our own script fitted them to its levels and r²SCAN's", "program": "The DFT code and BoltzTraP2 26.3.1", "known_error": "In our tests on five undoped semimetals at 300 K, it had the wrong sign in two, and missed the measured coefficients by 8 to 79 μV/K, while it gave another, Fe₂VAl, a false gap of about 1 eV. In later tests with the DFT code on ScAs and WSi₂, whose bands overlap by over 1 eV, it had the right signs, and missed their small coefficients by up to 7 μV/K. In our tests on 16 doped crystals with gaps under 1 eV in r²SCAN, it missed 66 measured coefficients by 20 μV/K in the median, and nine in ten by under 70. Our checks add no k-points between the lines that a note describes, so a value can occasionally be off by several times what they show, above all where many bands cross near an edge, as in a supercell."}, "notes": ["Each mass is that of one parabolic band with as many electrons and the same conductivity or Seebeck coefficient. Those are of the electrons alone, and count the undoped crystal's own among them.", "The values without an axis are for grains of all orientations side by side.", "While one sign of carrier conducts, the coefficient depends on how the relaxation time changes with energy, and not on its length. The second set of values has scattering in proportion to the density of states, which in doped crystals missed measurements by more, nearly always falling short, and sometimes had the wrong sign.", "The highest power factor is sought among the dopings of 10¹⁷ to 10²¹ per cm³ that give the coefficient the carriers' own sign, and leave the Fermi level within 0.5 eV of the gap.", "Doping only moves the Fermi level in the static crystal's bands, which is crude at 10²¹ per cm³. Phonon drag and polarons are left out, and whether the crystal can be so doped or so heated isn't calculated.", "The remaining notes are on the crystal's structure and ground state.", "r²SCAN puts Cu's and Ag's filled d levels too high, so such a compound's gap is typically 0.8 to 1.5 eV too narrow, and can close."], "caution": "Some of these results are doubtful; see the notes after them.", "values": {"net_doping_per_cm3": [1e+18, 1e+19, 1e+20, 1e+21], "seebeck_coefficient_microvolt_per_K": {"300 K": [-436, -242, -86, null], "600 K": [-526, -330, -149, -39], "900 K": [-513, -382, -194, -55]}, "seebeck_coefficient_with_scattering_by_density_of_states_microvolt_per_K": {"300 K": [-390, -200, -57, null], "600 K": [-478, -283, -109, null], "900 K": [-500, -332, -147, -18]}, "seebeck_coefficient_by_axis_microvolt_per_K": {"a": {"300 K": [-435, -242, -85, null], "600 K": [-525, -329, -148, -37], "900 K": [-502, -380, -192, -52]}, "c": {"300 K": [-436, -244, null, null], "600 K": [-528, -331, -151, null], "900 K": [-528, -384, -197, null]}}, "conductivity_over_relaxation_time_1e18_per_ohm_m_s": {"300 K": [0.044, 0.44, 4.2, null], "600 K": [0.043, 0.42, 4.1, 34], "900 K": [0.048, 0.41, 4.0, 33]}, "conductivity_over_relaxation_time_by_axis_1e18_per_ohm_m_s": {"a": {"300 K": [0.038, 0.38, 3.7, null], "600 K": [0.037, 0.37, 3.6, 28], "900 K": [0.042, 0.35, 3.4, 27]}, "c": {"300 K": [0.055, 0.55, null, null], "600 K": [0.054, 0.54, 5.3, 45], "900 K": [0.061, 0.53, 5.2, 44]}}, "undoped_seebeck_coefficient_microvolt_per_K": {"600 K": -314, "900 K": -274}, "undoped_seebeck_coefficient_with_scattering_by_density_of_states_microvolt_per_K": {"600 K": -611, "900 K": -457}, "undoped_seebeck_coefficient_by_axis_microvolt_per_K": {"a": {"600 K": -239, "900 K": -226}, "c": {"600 K": -432, "900 K": -347}}, "undoped_conductivity_over_relaxation_time_1e18_per_ohm_m_s": {"600 K": 0.00064, "900 K": 0.021}, "undoped_conductivity_over_relaxation_time_by_axis_1e18_per_ohm_m_s": {"a": {"600 K": 0.00059, "900 K": 0.019}, "c": {"600 K": 0.00075, "900 K": 0.025}}, "undoped_carriers_of_each_sign_per_cm3": {"600 K": 1e+16, "900 K": 3.7e+17}, "fermi_level_above_the_conduction_band_bottom_eV": {"300 K": [-0.07, 0.0, 0.12, null], "600 K": [-0.19, -0.06, 0.1, 0.5], "900 K": [-0.32, -0.15, 0.06, 0.48]}, "conductivity_mass_in_electron_masses": {"300 K": [0.64, 0.64, 0.66, null], "600 K": [0.66, 0.66, 0.68, 0.83], "900 K": [0.69, 0.69, 0.7, 0.86]}, "seebeck_mass_in_electron_masses": {"300 K": [0.64, 0.64, 0.65, null], "600 K": [0.65, 0.65, 0.65, 0.66], "900 K": [0.65, 0.65, 0.66, 0.63]}, "highest_power_factor_over_relaxation_time_1e10_W_per_m_K2_s": {"300 K": 3.4, "600 K": 9.2, "900 K": 16}, "doping_at_that_power_factor_per_cm3": {"300 K": 4e+19, "600 K": 1e+20, "900 K": 2e+20}, "seebeck_coefficient_at_that_power_factor_microvolt_per_K": {"300 K": -132, "600 K": -134, "900 K": -139}, "gap_of_these_bands_eV": 0.9}, "structure": {"origin_choice": 2, "cell": {"a": 6.934, "c": 18.055}, "sites": [["Ag", "8e", 0, 0.25, 0.1095], ["Ag", "16f", 0.2067, 0, 0], ["Si", "4a", 0, 0.75, 0.125], ["S", "4b", 0, 0.25, 0.375], ["O", "16h", 0, 0.0543, 0.8237], ["O", "16h", 0, 0.0749, 0.4224]], "relaxed_in": "r²SCAN", "starting_structure": "a measured one from the Crystallography Open Database"}, "ground_state": {"method": "r²SCAN", "program": "dft", "energy_above_hull_meV_per_atom": 0, "magnetic_order": "none"}, "notes_on_the_results": {"notes": ["The bands are r²SCAN's, corrected by a fit to HSE06's own levels at 33 k-points. Near the edges the fit misses a point that is left out of it by about 1 meV, on average.", "The bands have a gap of 0.90 eV, against a gap of 0.09 eV in r²SCAN with spin–orbit coupling. HSE06 was made self-consistent on a thin k-mesh, which can widen a narrow gap by about 0.05 eV.", "Within 0.3 eV of their bottom, the conduction bands have minima at Γ (one valley).", "The sums count the calculated bands' states within 1.2 eV of the band edges, with BoltzTraP2's limit on the Fermi function's argument (fd._FD_XMAX) set to 60. For the second set, our script finds the mean squared velocity at each energy in bins of 0.005 meV, on up to eight randomly shifted k-meshes.", "BoltzTraP2 interpolated the bands from 204 k-points that symmetry leaves distinct, and misses further points near the edges by about 1 meV. The crystal's lattice planes lie up to 9.0 Å apart, so each k-point near a band edge was put on a line of 16 across the zone, at right angles to those planes. As a check, the sums were repeated with lines of half as many, and with a Fourier series that is smoother from one line to the next, each time with other random shifts. That changes the given tables of Seebeck coefficients and conductivities by 5% or less, with a coefficient's size taken as at least 86 μV/K and at most 500. Any that it changes by over 5%, or doesn't give, is null, as is an axis's coefficient wherever its conductivity is. So is any mass or power factor that rests on one, or itself changes by over 10%, or whose best doping isn't settled.", "The undoped crystal's own electrons and holes change the coefficient by 10 μV/K or more up to 10¹⁸ per cm³ at 900 K, and the second set's often at heavier doping and lower temperature too. Those values hang on the gap, and on giving electrons and holes the same relaxation time.", "The undoped values hang on the gap, and the coefficient above all on the assumption that electrons and holes have the same relaxation time. At 600 K they hold only for a perfect crystal, since a real one's defects can outnumber so few carriers. At 300 K so few carriers cross the gap that they aren't given.", "A Seebeck coefficient is also null where the Fermi level would lie over 0.5 eV beyond the gap, which wasn't calculated."]}, "run_times": {"this_property": ["r²SCAN+SOC single point with band energies, 8 runs (32 atoms, 147 k-points): from 47 s (bands at 3 k-points) to 4.2 min (bands at 41 k-points) on 16 vCPUs, summing to 15 min.", "Gaussian-process model of a hybrid's correction to the bands, 3 runs: 1 s each on 4 vCPUs (AMD EPYC), summing to 3 s.", "HSE06+SOC single point with band energies, 5 runs (32 atoms, 9 k-points, bands at 6 k-points, light settings): 1.8 to 3.0 min each on 32 vCPUs (AMD EPYC), summing to 13 min.", "BoltzTraP2, band interpolation and Boltzmann transport, 3 runs (32 atoms, 8 bands): from 4 s to 8 s (both of those: 204 irreducible k-points) on 4 vCPUs (AMD EPYC), summing to 19 s.", "BoltzTraP2, band interpolation and search for valleys (32 atoms, 8 bands, 44 irreducible k-points): 2 s on 4 vCPUs (AMD EPYC).", "Together these used 11 vCPU-hours."]}}